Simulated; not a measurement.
{"material": "amorphous Si₉₂Ti₈ oxide", "family": "silicate glasses and oxynitrides", "design": {"base": "Si", "second": "Ti", "second_percent": 8, "third": null, "third_percent": 0, "fourth": null, "fourth_percent": 0, "nitrogen": 0}, "nominal_atomic_percent": {"O": 66.67, "Si": 30.67, "Ti": 2.67}, "method": "One cell of this glass, which learned potentials quenched from the melt and DFT then relaxed. One cell's values scatter about the glass's. Springs kept the hot anions from pairing. So fast a quench leaves more disorder than a real glass has, and the composition may really crystallise or unmix. VASP then calculated the cells in r²SCAN+rVV10 at one k-point, without spin. A cell counts as relaxed if no force is over 0.15 eV/Å. A learned potential proposes how the ions follow a strain or a field, and directions in which it slides are pinned. That can leave one cell's modulus a fifth too high. The moduli are Voigt's averages, an upper bound. Neighbours are counted within 1.32 times the cation's usual distance to its three nearest anions, and their means are over the cations. The mean bond length averages each kind of bond's median. The formation energy is from the elements' crystals and molecules, whose runs had their own cutoff and k-meshes, with no correction. The electrons' responses are plain r²SCAN's. The spectrum is of independent electrons on a finer mesh, with the empty bands raised by HSE06's shift. Tauc's line is fitted where α is 30,000 to 100,000 per cm, and no gap is given where it ends well below the cells' lowest transitions. The index is at 633 nm, from ε∞ in a finite field, with that spectrum's dispersion.", "check_against_measurements": {"summary": "Against measurements on dense films and bulk glasses of oxides and oxynitrides, this method's mean error, and its root-mean-square error in a change, were: density 1% low and 5% (45 cases); Young's modulus 18% low and 21% (29 cases); index 1% high and 3% (34 cases); dielectric constant κ 3% low and 37% (76 cases); Tauc gap 13% low and 23% (31 cases, and 1 with no value). Over amorphous materials of all sorts, they were 1% high and 2% for 50 bond lengths, and 1% high and 13% for 53 coordination numbers. No formation energy or thermal conductivity was compared.", "properties": {"density": {"bar": "met", "least_change_taken_as_resolved": "12%"}, "Young's modulus": {"bar": "missed, with an error in a change of 21% (23% among films), against a bar of 11% and 64% for predicting no change", "least_change_taken_as_resolved": "26%"}, "refractive index": {"bar": "missed, with an error in a change of 4.1% among films, against a bar of 3.5% and 19% for predicting no change", "least_change_taken_as_resolved": "7%"}, "dielectric constant κ": {"bar": "missed, with an error in a change of 37% (45% among films), against a bar of 15% and 90% for predicting no change", "least_change_taken_as_resolved": "57%"}, "Tauc gap": {"bar": "missed, with an error in a change of 23%, against a bar of 9% and 39% for predicting no change", "least_change_taken_as_resolved": "26%"}, "mean bond length": {"bar": "missed, with an error in a change of 2.7% among films, against a bar of 2% and 22% for predicting no change", "least_change_taken_as_resolved": "4%"}, "mean coordination number": {"bar": "missed, with an error in a change of 13% (15% among films), against a bar of 10% and 69% for predicting no change", "least_change_taken_as_resolved": "17%"}}}, "atoms_in_the_cell": {"O": 68, "Si": 31, "Ti": 3}, "density_g_per_cm3": 2.264, "youngs_modulus_gpa": 60.46, "mean_coordination": 4.029, "mean_bond_length_angstrom": 1.637, "formation_energy_ev_per_atom": -3.019, "static_dielectric_constant": 4.153, "refractive_index": 1.507, "tauc_gap_ev": 4.855, "bulk_modulus_gpa": 36.017, "shear_modulus_gpa": 24.774, "electronic_dielectric_constant": 2.24, "hse06_gap_between_levels_at_gamma_ev": 5.01, "failures": [], "structure_from_the_learned_potential": {"cubic_cell_side_angstrom": 11.563, "positions_angstrom": {"O": [[3.547, 2.79, 4.884], [5.708, 2.24, 10.227], [10.553, 2.827, 5.013], [1.584, 2.556, 0.661], [0.646, 7.171, 11.084], [10.06, 6.407, 1.618], [5.558, 1.578, 3.032], [6.41, 6.997, 7.308], [1.561, 9.804, 3.143], [7.176, 2.862, 1.332], [2.316, 6.698, 9.15], [2.769, 2.63, 9.837], [7.647, 10.292, 4.072], [1.113, 0.176, 9.06], [8.654, 6.225, 8.518], [6.534, 7.096, 9.951], [9.125, 1.453, 0.494], [1.102, 2.404, 7.773], [0.088, 2.372, 10.104], [3.032, 7.541, 6.813], [1.27, 4.082, 5.175], [6.858, 9.517, 9.279], [9.569, 3.93, 1.081], [4.879, 0.097, 0.189], [10.041, 7.99, 9.846], [11.254, 9.973, 7.78], [0.346, 9.717, 10.375], [3.48, 1.287, 7.673], [9.098, 10.85, 1.898], [5.224, 9.036, 11.322], [7.861, 3.108, 4.7], [5.355, 0.731, 5.818], [0.996, 2.36, 3.234], [2.3, 0.431, 1.832], [5.947, 4.167, 3.144], [10.463, 7.58, 7.19], [6.76, 5.455, 5.222], [8.891, 1.03, 5.885], [3.935, 9.922, 1.888], [8.444, 2.741, 7.884], [9.543, 9.612, 5.782], [6.468, 4.811, 8.724], [6.591, 10.08, 1.682], [10.625, 8.794, 0.828], [2.345, 7.605, 4.275], [3.055, 3.894, 7.25], [8.055, 0.134, 8.27], [11.306, 0.742, 1.623], [5.849, 2.394, 7.723], [8.469, 5.123, 3.204], [7.607, 7.907, 5.155], [11.099, 4.559, 3.154], [4.56, 2.928, 1.065], [1.382, 4.693, 10.64], [0.515, 8.974, 5.523], [11.306, 7.97, 3.276], [5.449, 11.328, 8.225], [4.448, 8.299, 8.944], [11.308, 5.882, 8.969], [9.289, 1.486, 3.211], [4.993, 7.492, 5.091], [3.419, 11.386, 4.066], [8.129, 3.338, 10.469], [2.127, 9.31, 8.504], [3.483, 5.442, 5.216], [8.685, 8.449, 2.531], [7.05, 9.937, 6.644], [10.416, 1.062, 8.059]], "Si": [[10.83, 9.023, 6.547], [9.704, 0.756, 1.82], [0.201, 3.459, 4.142], [7.04, 6.297, 8.63], [8.48, 2.933, 0.389], [7.262, 4.472, 4.062], [9.13, 2.105, 4.695], [2.994, 7.953, 8.364], [5.74, 8.507, 9.893], [7.957, 9.911, 2.527], [8.923, 1.268, 7.499], [2.812, 10.729, 2.725], [10.169, 7.931, 2.113], [10.092, 6.913, 8.623], [2.832, 4.042, 5.621], [6.885, 10.602, 8.098], [5.061, 1.074, 7.373], [1.036, 6.103, 9.937], [9.79, 4.975, 2.283], [2.665, 2.589, 8.11], [1.382, 3.103, 10.735], [7.974, 9.459, 5.419], [1.121, 1.531, 1.854], [5.184, 10.207, 0.88], [3.447, 7.047, 5.339], [11.168, 8.411, 10.943], [5.797, 2.909, 2.127], [1.044, 8.566, 4.048], [0.831, 10.163, 8.906], [6.418, 6.96, 5.689], [0.202, 1.477, 8.745]], "Ti": [[7.012, 3.14, 8.974], [4.423, 1.792, 11.199], [4.434, 1.276, 4.409]]}}, "structure_relaxed_by_dft": {"cubic_cell_side_angstrom": 11.552, "positions_angstrom": {"O": [[3.561, 2.786, 4.888], [5.708, 2.221, 10.207], [10.538, 2.827, 5.018], [1.588, 2.56, 0.665], [0.647, 7.167, 11.067], [10.037, 6.393, 1.611], [5.543, 1.547, 3.01], [6.407, 6.986, 7.304], [1.551, 9.799, 3.135], [7.162, 2.844, 1.318], [2.326, 6.694, 9.132], [2.77, 2.62, 9.824], [7.62, 10.287, 4.076], [1.12, 0.186, 9.048], [8.642, 6.191, 8.516], [6.536, 7.094, 9.95], [9.103, 1.429, 0.48], [1.099, 2.412, 7.762], [0.088, 2.375, 10.099], [3.046, 7.542, 6.8], [1.276, 4.085, 5.177], [6.857, 9.523, 9.294], [9.563, 3.902, 1.085], [4.882, 0.101, 0.191], [10.027, 7.972, 9.834], [11.243, 9.97, 7.769], [0.339, 9.715, 10.363], [3.466, 1.285, 7.64], [9.108, 10.834, 1.925], [5.214, 9.028, 11.324], [7.838, 3.089, 4.699], [5.379, 0.722, 5.808], [0.992, 2.363, 3.241], [2.309, 0.445, 1.852], [5.929, 4.143, 3.139], [10.427, 7.582, 7.18], [6.755, 5.451, 5.214], [8.885, 1.015, 5.876], [3.941, 9.926, 1.908], [8.427, 2.752, 7.854], [9.536, 9.623, 5.769], [6.424, 4.806, 8.739], [6.595, 10.085, 1.677], [10.603, 8.783, 0.826], [2.352, 7.604, 4.264], [3.061, 3.901, 7.248], [8.039, 0.153, 8.276], [11.3, 0.754, 1.611], [5.828, 2.403, 7.711], [8.449, 5.1, 3.194], [7.616, 7.902, 5.163], [11.084, 4.557, 3.156], [4.552, 2.911, 1.045], [1.397, 4.691, 10.621], [0.51, 8.957, 5.514], [11.298, 7.952, 3.266], [5.435, 11.324, 8.224], [4.453, 8.305, 8.937], [11.311, 5.876, 8.943], [9.285, 1.506, 3.195], [5.004, 7.498, 5.078], [3.406, 11.367, 4.1], [8.122, 3.338, 10.451], [2.123, 9.301, 8.493], [3.495, 5.442, 5.205], [8.673, 8.437, 2.542], [7.051, 9.929, 6.658], [10.402, 1.071, 8.053]], "Si": [[10.816, 9.02, 6.538], [9.698, 0.755, 1.814], [0.198, 3.462, 4.151], [7.027, 6.281, 8.629], [8.471, 2.915, 0.382], [7.244, 4.455, 4.058], [9.117, 2.099, 4.69], [3.004, 7.952, 8.35], [5.739, 8.503, 9.896], [7.95, 9.903, 2.534], [8.912, 1.272, 7.488], [2.81, 10.727, 2.743], [10.152, 7.916, 2.11], [10.078, 6.894, 8.61], [2.842, 4.044, 5.616], [6.875, 10.601, 8.108], [5.053, 1.074, 7.355], [1.045, 6.101, 9.919], [9.775, 4.961, 2.28], [2.665, 2.589, 8.098], [1.387, 3.102, 10.725], [7.965, 9.46, 5.423], [1.123, 1.54, 1.861], [5.182, 10.202, 0.888], [3.457, 7.049, 5.324], [11.152, 8.406, 10.93], [5.785, 2.888, 2.114], [1.042, 8.554, 4.039], [0.831, 10.161, 8.896], [6.421, 6.955, 5.684], [0.199, 1.483, 8.735]], "Ti": [[7.003, 3.14, 8.961], [4.414, 1.78, 11.173], [4.439, 1.266, 4.409]]}}, "run_times": ["melt and quench on the learned potential PET-MAD-S 1.6 (with VASP's single points, to correct its pressure), 4 runs (99 to 102 atoms): 5,130 to 5,673 s each on 4 vCPUs (AMD EPYC).", "r²SCAN+rVV10 relaxation in VASP, 6 runs (99 to 102 atoms): 265 to 745 s each on 16 vCPUs (AMD EPYC, Intel Xeon).", "r²SCAN response to a field in VASP, 4 runs (99 to 102 atoms): 1,126 to 2,576 s each on 16 vCPUs (AMD EPYC).", "r²SCAN response to a field in VASP (again, by damped steps, as the Born charges had missed their sum rule), 2 runs (99 to 102 atoms): 1,603 to 2,637 s each on 16 vCPUs (AMD EPYC).", "r²SCAN+rVV10 force constants in VASP, 4 runs (99 to 102 atoms): 742 to 1,087 s each on 16 vCPUs (AMD EPYC).", "r²SCAN+rVV10 elastic constants in VASP, 6 runs (99 to 102 atoms): 746 to 1,280 s each on 16 vCPUs (AMD EPYC, Intel Xeon).", "HSE06 levels in VASP, 4 runs (99 to 102 atoms): 184 to 221 s each on 16 vCPUs (AMD EPYC, Intel Xeon).", "r²SCAN optical spectrum in VASP, 4 runs (99 to 102 atoms): 570 to 839 s each on 16 vCPUs (AMD EPYC, Intel Xeon).", "melt and quench on the learned potential PET-MAD-S 1.6, 2 runs (99 atoms): 7,252 to 7,351 s each on 4 vCPUs (AMD EPYC)."]}